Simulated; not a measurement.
{"material": "A free film of monoclinic (P2₁/c) ZrO2 with (001) faces, 2 layers of cations thick, with its lattice free, bare", "series": ["A free film of monoclinic (P2₁/c) ZrO2 with (001) faces, 2 layers of cations thick, bare. What changes is the strain.", "A free film of monoclinic (P2₁/c) ZrO2 with (001) faces, with its lattice free, bare. What changes is the thickness.", "A free film of a compound in the phase monoclinic (P2₁/c) with (001) faces, 2 layers of cations thick, with its lattice free, bare. What changes is the compound.", "A free film of ZrO2 with faces that come from the fluorite cube's {100}, 2 layers of cations thick, with its lattice free, bare. What changes is the phase and its face."], "method": "Plane-wave PAW DFT in VASP 6.6.1, with static nuclei and a 600 eV cutoff, on a neutral periodic film of Zr4O8 with 14 Å of vacuum and a dipole correction. It was cut from the crystal's r²SCAN+rVV10 structure (indexed on a cell of 5.130, 5.234 and 5.291 Å at 90.0°, 99.1° and 90.0°), with a face of 5.130 × 5.234 Å at 90.0°. Energies are on a 2×2 k-mesh that is shifted off Γ. Levels are on a 2×2 one with Γ, which can miss a band's edge, and so are HSE06's energies, as differences from r²SCAN+rVV10's. One-shot HSE06 is HSE06's energy and levels on r²SCAN+rVV10's orbitals, without self-consistency. There is no vibrational energy, substrate or electrode. It began as the film that was found at that lattice with the help of the learned potential PET-MAD, whose search is in its own record, and r²SCAN+rVV10 then relaxed its atoms and its face's cell, with steps from PET-MAD. Areas are those before that, and its bonds are compared with the crystal's with that strain undone. That ended out of its phase, so it also freed 1 other form from that lattice. This one ended lowest, and came from another start than the first. The energy gained by freeing the lattice counts from the lower of that start and the first. Every atom was free, with no symmetry. The other functionals' values are single points on that structure and on its crystal's. By our own marks, a film keeps its phase if at most a twentieth of its middle layers' bonds break, as few are new, and as vectors they lie within 0.42 Å of the crystal's on average. A bond that moves by over 1.2 Å counts as broken.", "known_errors": ["r²SCAN+rVV10's bare surface energies, as means over Wulff shapes, against 17 measured on oxides, nearly all by calorimetry on powders: 28% off on average (our mark is 25%), and 7 are too large in size; the changes between them are 79% off (mark 50%), and 37 of 49 go the right way. This missed our marks. The measurements disagree too: monoclinic ZrO2 has 3.45 J/m² by its heat of solution (Radha et al., 2009), and 1.93 by that of adsorbing water (Drazin and Castro, 2015).", "r²SCAN+rVV10's shifts of the outer atoms, against 18 from diffraction on TiO2, Al2O3, MgO and ZnO: 64% off on average (our mark is 40%), and 12 are too large in size; 16 of 18 have the right sign. This missed our marks.", "The crystals' ionisation energies in HSE06, one-shot or self-consistent, against 9 from photoemission on oxides and GaN: 7% off on average (our mark is 10%), and 3 are too large in size; the changes between them are 71% off (mark 50%), and 24 of 27 go the right way. This missed our marks.", "A search with twice the effort, from another seed, found a lower form, by over 0.02 J/m², in 0 of 40 bare films that keep their phase. The largest gain was 0.00 J/m², or 0% of their mean surface energy.", "The records give the forms so found, but a film with no such start may have missed as much.", "In PBEsol, Quantum ESPRESSO's energies for each area differ from VASP's by 1.1% on average, in 82 of our bare films.", "On average over the 319 of our bare ZrO2 films that had both, one-shot HSE06 differs from self-consistent HSE06 by 0.2% in the energy for each area, +0.05 eV (+0.6%) in the ionisation energy and +0.12 eV (+2.4%) in the gap."], "doubts": ["Some of these results are doubtful; see the notes after them."], "thickness_at_the_crystal's_density_nm": 0.52, "r²SCAN+rVV10_phase": "Of the 14 bonds that its middle has as cut, it has broken 0, and it has made 0 new. As vectors they lie 0.61 Å from the crystal's. The coordination there is 4.9. So it has left its phase, as it was cut.", "energies": {"about": "The film's energy over that of its crystal, for the area of its two faces, so it's their mean.", "excess_energy_J_per_m2": {"r²SCAN+rVV10": 1.013, "r²SCAN": 0.81, "PBEsol": 0.756, "LDA": 0.983, "one-shot HSE06": 0.672, "HSE06": 0.675, "spread_as_percent_of_the_main_value": 34}, "the_compound's_usual_phase": "monoclinic (P2₁/c)", "the_film's_energy_over_that_phase's_crystal_meV_per_cation": {"r²SCAN+rVV10": 848.5, "r²SCAN": 678.9, "PBEsol": 633.4, "LDA": 823.9, "one-shot HSE06": 562.7, "HSE06": 565.5}}, "r²SCAN+rVV10_stress": {"principal_strains_percent": [7.6, -10.23], "energy_gained_by_freeing_the_lattice_meV_per_cation": 484.6}, "levels_eV": {"the_top's_vacuum_over_the_bottom's": {"r²SCAN+rVV10": 0.0, "r²SCAN": 0.0, "PBEsol": 0.0, "LDA": 0.0, "HSE06": 0.0}, "about_the_edges": "Against the vacuum beside each face. The film's own edges are its last filled and first empty levels, wherever in the film they lie.", "the_film's_own_edges": {"r²SCAN+rVV10": {"top": {"ionisation_energy": 8.58, "electron_affinity": 3.5}, "bottom": {"ionisation_energy": 8.58, "electron_affinity": 3.5}, "gap": 5.08}, "one-shot HSE06": {"top": {"ionisation_energy": 9.36, "electron_affinity": 3.03}, "bottom": {"ionisation_energy": 9.36, "electron_affinity": 3.03}, "gap": 6.33}, "HSE06": {"top": {"ionisation_energy": 9.36, "electron_affinity": 3.14}, "bottom": {"ionisation_energy": 9.36, "electron_affinity": 3.14}, "gap": 6.22}}}, "r²SCAN+rVV10_structure": {"about": "Coordinations are Hoppe's effective ones, with their weighted bond lengths. An anion's charge is Bader's, with its hydrogens'. A face's anions are those down to 1.2 Å under its outer layer of cations.", "space_group_within_0.05_A": "Pmmn", "its_cut_leaves_two_like_faces": true, "the_crystal": {"coordination": 6.7, "bond_A": 2.143, "bader_charge_e": 2.67, "anions": ["4 O on 3 cations at 2.10 Å, -1.31 e", "4 O on 4 cations at 2.21 Å, -1.36 e"]}, "layers_of_cations_from_the_top": {"coordination": [4.9, 4.9], "bond_A": [2.056, 2.056], "bader_charge_e": [2.61, 2.61]}, "spacings_between_them_A": [2.414], "their_changes_from_the_crystal's_percent": [-7.6], "each_face's_anions_and_any_foreign_ones_inside": {"top": ["2 O on 2 cations at 1.96 Å, -1.22 e", "2 O on 4 cations at 2.23 Å, -1.38 e"], "bottom": ["2 O on 2 cations at 1.96 Å, -1.22 e", "2 O on 4 cations at 2.23 Å, -1.38 e"]}, "cell_A": [[5.114, -0.455, 0.0], [-0.464, 5.113, 0.0], [0.0, 0.0, 18.5]], "fractional_positions": {"O": "0.7629 0.7527 0.6229; 0.2629 0.2527 0.6229; 0.7629 0.2527 0.5259; 0.2629 0.7527 0.5259; 0.7629 0.7527 0.4741; 0.2629 0.2527 0.4741; 0.7629 0.2527 0.3771; 0.2629 0.7527 0.3771", "Zr": "0.5129 0.5028 0.5653; 0.0129 0.0028 0.5653; 0.5129 0.0027 0.4347; 0.0129 0.5027 0.4347"}}, "notes_on_the_results": {"doubts": ["This film has left the phase that it was cut from, so its values are those of the lowest form that was found, and its energy for each area isn't that phase's surface energy. "]}, "run_times": ["a crystal's r²SCAN+rVV10 relaxation in VASP, with steps from PET-MAD, 10 runs (12 to 24 atoms): 274 to 1,537 s each on 16 vCPUs (AMD EPYC, Intel Xeon).", "a search of the faces with the learned potential PET-MAD, 2 runs (12 atoms): 60 to 177 s each on 16 vCPUs (Intel Xeon).", "a film's r²SCAN+rVV10 relaxation in VASP, with steps from PET-MAD, 6 runs (12 atoms): 164 to 1,476 s each on 8 vCPUs (AMD EPYC, Intel Xeon).", "relaxations with the learned potential PET-MAD (12 atoms): 28 s on 8 vCPUs (Intel Xeon).", "a film's single points in VASP, in r²SCAN+rVV10, r²SCAN, PBEsol and the LDA, with Bader's charges by critic2 (12 atoms): 197 s on 8 vCPUs (AMD EPYC).", "a film's one-shot HSE06 single point in VASP, after one in r²SCAN+rVV10 (12 atoms): 87 s on 16 vCPUs (AMD EPYC).", "a film's HSE06 single point in VASP, after one in r²SCAN+rVV10 (12 atoms): 285 s on 16 vCPUs (Intel Xeon).", "a crystal's single points in VASP, in r²SCAN+rVV10, r²SCAN, PBEsol and the LDA, with Bader's charges by critic2 (12 atoms): 157 s on 8 vCPUs (Intel Xeon).", "a crystal's one-shot HSE06 single point in VASP, after one in r²SCAN+rVV10, 2 runs (12 atoms): 108 to 197 s each on 8 vCPUs (AMD EPYC, Intel Xeon).", "a crystal's HSE06 single point in VASP, after one in r²SCAN+rVV10 (12 atoms): 645 s on 16 vCPUs (Intel Xeon).", "a crystal's single points in VASP, in r²SCAN+rVV10, r²SCAN, PBEsol and the LDA, with Bader's charges by critic2 (12 atoms): 179 s on 16 vCPUs (AMD EPYC).", "a crystal's HSE06 single point in VASP, after one in r²SCAN+rVV10 (12 atoms): 1,148 s on 32 vCPUs (AMD EPYC).", "a crystal's r²SCAN+rVV10 relaxation in VASP, with steps from PET-MAD, 2 runs (12 atoms): 330 to 446 s each on 8 vCPUs (Intel Xeon)."]}